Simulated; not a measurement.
{"formula": "Y2SiO5", "space_group": "C2/c", "property": "point defect", "of": {"defect": "P on Si's site"}, "method": {"name": "r²SCAN supercell at one k-point, searched from several starting structures in PBEsol, corrected for its size, and set against HSE06's band edges", "program": "VASP 6.6.1, with our DFT code for the band edges and the permittivity, and pydefect 0.10.1 for the correction", "known_error": "Twenty donors' levels were 0.15 eV from measured ones on average, but the seven deeper than 0.1 eV were 0.4 off and the worst 1.4; formation energies were 0.5 eV off for Schottky and Frenkel pairs, nearly all in halides, and a like calculation of neutral oxygen vacancies was 0.8 eV off."}, "notes": ["Charges from +1 to −3 were calculated, in a supercell of 96 atoms whose images lie 10.4 Å apart. There, at one mean-value k-point, away from Γ, VASP relaxed 29 defect structures with PBEsol, and then, with r²SCAN, the best at each charge that the defect held. A relaxation stops, often at its first step in the second functional, once it is predicted to gain under 4 meV more in the first or 8 meV in the second, and that gain is counted. One that runs out of steps may have up to 50 meV left. The size correction (after Kumagai and Oba) uses a static permittivity of 10.0 to 12.0 by axis.", "Only the nearest neighbours are listed, so longer bonds may be left out.", "The remaining notes are on the crystal's structure and ground state.", "The gap in r²SCAN is typically 20 to 30% too narrow, by our tests."], "caution": "Some of these results are doubtful; see the notes after them.", "structure": {"cell": {"a": 14.431, "b": 6.739, "c": 10.426, "beta": 122.2}, "sites": [["Y", "8f", 0.0367, 0.2446, 0.4653], ["Y", "8f", 0.1416, 0.1234, 0.8352], ["Si", "8f", 0.1814, 0.4094, 0.3075], ["O", "8f", 0.0178, 0.0954, 0.8974], ["O", "8f", 0.0898, 0.4978, 0.1415], ["O", "8f", 0.1191, 0.2133, 0.3206], ["O", "8f", 0.2036, 0.1466, 0.6751], ["O", "8f", 0.2005, 0.4319, 0.9371]], "relaxed_in": "r²SCAN", "starting_structure": "a measured one from the Crystallography Open Database"}, "values": {"stable_charges": null, "transition_levels": null, "formation_energy_with_fermi_level_at_valence_band_top_eV": null, "formation_energy_with_fermi_level_in_mid_gap_eV": null}, "ground_state": {"method": "r²SCAN", "program": "our DFT code", "energy_above_hull_meV_per_atom": 0, "magnetic_order": "none"}, "notes_on_the_results": {"notes": ["The band edges are HSE06's, by our DFT code, 6.5 eV apart. Aligned by the mean electrostatic potential, HSE06's valence-band top lies 0.76 eV below r²SCAN's, and its conduction-band bottom 0.29 eV above r²SCAN's, whose gap is 5.45 eV with the supercell's settings. Unless it is said below, a deep level stays put while those edges move, so its depth changes by that edge's shift.", "The defect's levels aren't settled, since at a charge of −1 and −3 a run didn't finish or didn't settle.", "The study goes on without counting those runs of the defect, so none of the numbers below is settled. As the Fermi level rises through the gap, the defect's charge goes from +1 to −1, then −3. (+1/−1) isn't settled: at a charge of 0, the search for a trapped electron found only one that has at most a quarter of its orbital on any one atom, and whose depth this method can't give. Such a carrier can still be a small polaron that one atom shares with its neighbours. By r²SCAN or r²SCAN+rVV10, with the self-interaction taken out, most that we examined had over two thirds of their orbital on seven atoms. Whatever that state's energy, the charges +1 and −1 cross 5.32 eV above the valence-band top and 1.19 eV below the conduction-band bottom, so the donor level is at least that deep. The charge of −1 may not be stable at all, since the state at a charge of 0 may lie lower. (−1/−3) lies 5.85 eV above the valence-band top and 0.66 eV below the conduction-band bottom. It takes more than one electron at once (negative U), and there the charge −2 lies 0.25 eV higher.", "At a charge of +1, it has 4 O at 1.53 to 1.55 Å, where Si had 4 O at 1.62 to 1.64 Å. At a charge of −1, it has 3 O at 1.57 to 1.62 Å, where Si had 4 O at 1.62 to 1.64 Å (of which 1 O is now 2.75 Å away), and one O atom has moved 1.4 Å away from the defect's site. At a charge of −3, it has 2 O at 1.64 to 1.69 Å, where Si had 4 O at 1.62 to 1.64 Å (of which 2 O are now 2.36 to 2.70 Å away), and lies 0.7 Å off the site, and one O atom has moved 1.2 Å away from the defect's site.", "Formation energy, not settled: −0.50 eV with the Fermi level in mid-gap (−3.75 eV at the valence-band top and −0.93 eV at the conduction-band bottom), under the conditions of growth that favour the defect most, with chemical potentials, counted from the elements at 0 K, of −0.09 eV for P and −1.86 eV for Si, in equilibrium with solid Y₂O₃ from the Materials Project, solid YP from the Materials Project and solid YPO₄ from the Materials Project. Where the energy is below zero, the defect would form until it had moved the Fermi level.", "At a charge of −3 the defect can capture a hole from the valence-band top, which frees 5.60 eV. Its luminescence isn't settled, since its levels aren't, so these numbers are only for information. The atoms then move, by 7.8 amu^½ Å in mass-weighted distance, and give 1.51 eV to phonons, so the emission peaks at 4.09 eV. Of that relaxation, 0.35 eV is the correction for the cell's size, mostly for the ions' polarisation beyond it. The motion and its forces are only those within the cell. By the forces that set off that motion, the phonons' mean energy is 56 meV, and so the Huang–Rhys factor is 27. That makes the band 0.68 eV wide at half its height in the cold, and 0.77 eV at 300 K. The two states' parabolas cross 2.8 eV up, which is the classical barrier to capture without light. Any error in HSE06's gap passes into these energies. This capture is at the level (−2/−3), 5.60 eV above the valence-band top and 0.91 eV below the conduction-band bottom. That isn't among the levels above, since the state at a charge of −2 misses being stable by 0.25 eV where it comes nearest. In that state, with one unpaired electron and 57% of the atoms' spin on two Y, it has 3 O at 1.59 to 1.70 Å, where Si had 4 O at 1.62 to 1.64 Å (of which 1 O is now 2.66 Å away), and lies 0.3 Å off the site, and one O atom has moved 1.5 Å away from the defect's site.", "At a charge of −1 and −3 at least one starting structure didn't settle, or rearranged the whole cell, and is left out.", "These further numbers aren't settled. A state at a charge of 0 isn't counted, since a carrier might trap itself more deeply. If it is counted, then by r²SCAN's own states, at +1, 0, −1, −2 and −3, the metastable (+1/0) lies 0.22 eV below the conduction-band bottom. At a charge of 0 the search for a trapped electron found one that is bound by 0.84 eV, but only 23% of it lies on its leading atom. The distortion that traps the electron costs 3.04 eV, so that its light would peak at 2.63 eV."]}, "run_times": {"this_property": ["Our DFT code, r²SCAN single point (32 atoms, 30 k-points): 17 s on 4 vCPUs (Intel Xeon 6975P-C).", "Our DFT code, HSE06 single point with band energies (32 atoms, 16 k-points, bands at 4 k-points): 2.1 min on 16 vCPUs (AMD EPYC).", "Our DFT code, r²SCAN single point with band energies (32 atoms, 60 k-points, bands at 4 k-points): 10 s on 16 vCPUs (AMD EPYC).", "Our DFT code, r²SCAN DFPT Γ-point phonons, permittivity and Born charges with their ground state (32 atoms, 30 k-points, further k-points of its own for the field's response): 86 s on 16 vCPUs (AMD EPYC).", "pydefect, finite-size charge corrections, 37 runs: 2 to 4 s each on 4 vCPUs, summing to 95 s.", "Its runs, timed or not, include those on the perfect crystal, and any on an element, but not those behind its hull of competing phases."]}}